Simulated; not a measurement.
{"formula": "Sr6As2PCl3", "space_group": "C2/m", "property": "electric field gradients and quadrupole couplings", "method": {"name": "r²SCAN+rVV10", "program": "dft", "known_error": "In our tests on 74 crystals, 83 quadrupole couplings of various elements lay typically 10% from the measured ones, and within 25% four times in five, though small ones can be far off."}, "notes": ["The gradients are for atoms at rest. Vzz is the tensor's principal value of largest size. A coupling is the size of eQVzz/h, for the isotope's tabulated quadrupole moment Q (Stone, IAEA, INDC(NDS)-0833, 2021). A site's number counts its element's sites in the structure's order.", "The remaining notes are on the crystal's structure and ground state.", "The gap in r²SCAN+rVV10 is typically 20 to 30% too narrow, by our tests."], "values": {"sites": {"Sr1": {"Vzz_1e21_V_per_m2": 4.25, "asymmetry": 0.02, "isotope": "87Sr", "quadrupole_coupling_size_MHz": 31.3, "highest_NQR_line_MHz": 5.22}, "Sr2": {"Vzz_1e21_V_per_m2": 4.23, "asymmetry": 0.01, "isotope": "87Sr", "quadrupole_coupling_size_MHz": 31.2, "highest_NQR_line_MHz": 5.19}, "As": {"Vzz_1e21_V_per_m2": 4.98, "asymmetry": 0.01, "isotope": "75As", "quadrupole_coupling_size_MHz": 37.4, "highest_NQR_line_MHz": 18.7}, "P": {"Vzz_1e21_V_per_m2": 1.98, "asymmetry": 0.01}, "Cl1": {"Vzz_1e21_V_per_m2": -2.43, "asymmetry": 0.15, "Vzz_axis": "at 55° to its shortest bond (to Sr)", "isotope": "35Cl", "quadrupole_coupling_size_MHz": 4.8, "highest_NQR_line_MHz": 2.41}, "Cl2": {"Vzz_1e21_V_per_m2": -2.43, "asymmetry": 0.07, "Vzz_axis": "at 52° to its shortest bond (to Sr)", "isotope": "35Cl", "quadrupole_coupling_size_MHz": 4.8, "highest_NQR_line_MHz": 2.4}}}, "structure": {"cell": {"a": 7.735, "b": 13.397, "c": 7.466, "beta": 110.2}, "sites": [["Sr", "4i", 0.2541, 0, 0.7761], ["Sr", "8j", 0.2393, 0.1643, 0.2248], ["As", "4g", 0, 0.3332, 0], ["P", "2a", 0, 0, 0], ["Cl", "2d", 0, 0.5, 0.5], ["Cl", "4h", 0, 0.1654, 0.5]], "relaxed_in": "r²SCAN+rVV10", "starting_structure": "a calculated one from the Alexandria database"}, "ground_state": {"method": "r²SCAN+rVV10", "program": "dft", "energy_above_hull_meV_per_atom": 20, "magnetic_order": "none"}, "notes_on_the_results": {"notes": ["By Löwdin's projections, Cl1's p orbital along the axis of Vzz holds 1.83 electrons, and the two across it 1.82 each on average; Cl2's p orbital along the axis of Vzz holds 1.83 electrons, and the two across it 1.82 each on average. These counts move charge from anions to cations, so they compare only between sites with like neighbours, and to about 0.03 electron. In our tests an imbalance of under 0.2 electron followed the gradient poorly."]}, "run_times": {"this_property": ["r²SCAN+rVV10 single point with electric field gradients (12 atoms, 5×5×5 k-mesh): 13 s on 16 vCPUs (Intel Xeon).", "r²SCAN+rVV10 single point (12 atoms, 5×5×5 k-mesh): 18 s on 16 vCPUs (Intel Xeon).", "Together these used 8.3 vCPU-minutes."]}}